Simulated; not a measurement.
{"formula": "KMgScCl6", "space_group": "P-31c", "property": "refractive index and optical absorption", "method": {"name": "r²SCAN+rVV10 by independent particles, moved to HSE06's gap, without excitons, local fields, phonons or spin–orbit coupling", "program": "dft", "known_error": "In our tests on 54 crystals with direct gaps over 1.2 eV, it missed the refractive index measured below the gap by 3% on average, while Abbe numbers were about a quarter too high, and absorption near the edge was often only half the measured."}, "notes": ["The onsets rest on HSE06's gap, which is too narrow in such halides, and leave out excitons, which lower a real edge and so take back part of that error. In our tests on five, that gap lay from 1.5 eV under the measured edge of absorption to 0.3 above it.", "The remaining notes are on the crystal's structure and ground state.", "The gap of a halide in r²SCAN+rVV10 is typically 25 to 35% too narrow, by our tests."], "structure": {"cell": {"a": 6.478, "c": 13.387}, "sites": [["K", "2b", 0, 0, 0], ["Mg", "2c", "1/3", "2/3", 0.25], ["Sc", "2d", "2/3", "1/3", 0.25], ["Cl", "12i", 0.0008, 0.3717, 0.6435]], "relaxed_in": "r²SCAN+rVV10", "starting_structure": "a calculated one from the Alexandria database"}, "values": {"refractive_index_at_long_wavelengths": 1.68, "electronic_permittivity": 2.81, "refractive_index_at_589_nm": 1.7, "refractive_index_at_589_nm_by_polarisation": {"across c": 1.71, "along c": 1.69}, "birefringence_at_long_wavelengths": 0.014, "birefringence_at_589_nm": 0.016, "abbe_number": 38, "onset_of_direct_absorption_at_1_per_μm_eV": 5.8, "onset_above_band_gap_eV": 0.04, "onset_of_direct_absorption_at_10_per_μm_eV": 5.83, "direct_absorption_at_589_nm_per_μm": 0, "efficiency_of_an_ideal_solar_cell_0.5_μm_thick_by_direct_absorption_percent": 0.0}, "ground_state": {"method": "r²SCAN+rVV10", "program": "dft", "energy_above_hull_meV_per_atom": 0, "magnetic_order": "none"}, "notes_on_the_results": {"notes": ["Every transition is moved up by 1.17 eV, which makes the least direct gap 5.80 eV, as in HSE06. The band gap in HSE06 is 5.76 eV, and without phonons nothing is absorbed between the two.", "The transition across r²SCAN+rVV10's least direct gap, at M, is weak: its Kane energy 2|p|²/m is 0.37 eV, as a mean over polarisations (0.55 across c and 0.00 along c). That is summed over the 2 transitions within about 0.03 eV of the lowest. The first transition at that point whose mean Kane energy is 1 eV or more lies 0.49 eV higher. But absorption is strong just above that gap, so the transition across the least direct gap doesn't describe the edge.", "Up to 13 eV, the mean ε₂, smoothed by 0.1 eV, has 5 peaks, of which the lowest in energy and the most prominent are 2.8 at 6.3 eV, 2.7 at 7.8 eV, 3.8 at 10.9 eV and 3.8 at 12.3 eV."]}, "run_times": {"this_property": ["HSE06 single point with band energies (18 atoms, 12 k-points, bands at 3 k-points): 22 s on 16 vCPUs (AMD EPYC).", "r²SCAN+rVV10 single point with independent-particle optics (18 atoms, 48 k-points, 169 bands, k·p interpolation between the k-points): 47 s on 4 vCPUs (AMD EPYC).", "r²SCAN+rVV10 single point with independent-particle optics (18 atoms, 48 k-points, 1 k-point for the optics, 59 empty bands): 29 s on 4 vCPUs (AMD EPYC).", "Together these used 11 vCPU-minutes."]}}